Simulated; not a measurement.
{"formula": "Al2SbP", "space_group": "P-4m2", "property": "refractive index and optical absorption", "method": {"name": "r²SCAN+rVV10 by independent particles, moved to HSE06's gap, without excitons, local fields, phonons or spin–orbit coupling", "program": "dft", "known_error": "In our tests on 54 crystals with direct gaps over 1.2 eV, it missed the refractive index measured below the gap by 3% on average, while Abbe numbers were about a quarter too high, and absorption near the edge was often only half the measured."}, "notes": ["If p, d or f levels of Sb form a band edge, spin–orbit coupling mixes them, which can brighten a weak or forbidden transition, though not one that parity forbids, and can shrink the spread between polarisations.", "The onsets share the error of HSE06's gap. In our tests on 150 semiconductors to which it gave 1 to 4 eV, HSE06 missed the measured gap by 0.3 eV on average, and was up to about 1 eV too narrow in ionic ones.", "The remaining notes are on the crystal's structure and ground state.", "Without spin–orbit coupling, a narrow gap in r²SCAN+rVV10 of a compound of Sb, Te, Hg or Tl can be too wide as well as too narrow.", "With spin–orbit coupling a gap in r²SCAN+rVV10 is usually too narrow, so it needn't be nearer the real one than the gap without."], "caution": "Some of these results are doubtful; see the notes after them.", "values": {"refractive_index_at_long_wavelengths": 2.96, "electronic_permittivity": 8.77, "refractive_index_at_589_nm": 3.28, "refractive_index_at_589_nm_by_polarisation": {"across c": 3.27, "along c": 3.31}, "birefringence_at_long_wavelengths": 0.06, "birefringence_at_589_nm": 0.039, "abbe_number": null, "onset_of_direct_absorption_at_1_per_μm_eV": 2.03, "onset_above_band_gap_eV": 0.8, "onset_of_direct_absorption_at_10_per_μm_eV": 3.26, "direct_absorption_at_589_nm_per_μm": 1.1, "efficiency_of_an_ideal_solar_cell_0.5_μm_thick_by_direct_absorption_percent": 15.9}, "structure": {"cell": {"a": 4.101, "c": 5.823}, "sites": [["Al", "2g", 0, 0.5, 0.2778], ["Sb", "1a", 0, 0, 0], ["P", "1c", 0.5, 0.5, 0.5]], "relaxed_in": "r²SCAN+rVV10", "starting_structure": "a calculated one from the Alexandria database"}, "ground_state": {"method": "r²SCAN+rVV10", "program": "dft", "energy_above_hull_meV_per_atom": 75, "magnetic_order": "none"}, "notes_on_the_results": {"notes": ["Every transition is moved up by 0.31 eV, which makes the least direct gap 1.23 eV, as in HSE06. That is also its band gap, to within 0.02 eV.", "The transition across r²SCAN+rVV10's least direct gap, at Γ, is weak: its Kane energy 2|p|²/m is 0.16 eV, as a mean over polarisations (0.25 across c and 0.00 along c). That is summed over the 2 transitions within about 0.03 eV of the lowest. The first transition at that point whose mean Kane energy is 1 eV or more lies 0.35 eV higher.", "Direct absorption that is under 1 per μm, but can still matter in a thick piece, begins at the least direct gap of 1.23 eV.", "Some polarisation reaches 1 per μm at 1.62 eV, and at 2.30 eV all of them do, a spread of 0.68 eV. By axis, it is first reached at 2.30 eV across c and 1.62 eV along c.", "Up to 8 eV, the mean ε₂, smoothed, has a peak of 27 at 4.6 eV.", "Light of 589 nm lies above the direct gap, so the index there is the real part of a complex one, which we haven't tested and which can change fast with the wavelength. The mean index rises by 0.2600 from 656 to 486 nm, for an Abbe number of 8.8, which doesn't count, since the crystal absorbs at or near those wavelengths.", "Sunlight (AM1.5G) offers 38.7 mA/cm² above the band gap of 1.23 eV, of which a film 500 nm thick on a mirror, with no reflection at its front, absorbs 18.9. With only the radiative loss of a perfect absorber with that gap, a film's efficiency would be 15.9%.", "Spin–orbit coupling, which is left out, narrows the least direct gap by 0.18 eV, and may move the onsets by as much. The absorption at 589 nm could then be much stronger."]}, "run_times": {"this_property": ["HSE06 single point with band energies (4 atoms, 245 k-points, bands at 6 k-points): 17 s on 16 vCPUs (AMD EPYC).", "r²SCAN+rVV10 single point with independent-particle optics, 2 runs (4 atoms, 360 k-points): 10 s (1 k-point for the optics, 7 empty bands) and 32 s (19 empty bands) on 4 vCPUs (AMD EPYC).", "Together these used 7.3 vCPU-minutes."]}}